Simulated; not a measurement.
{"formula": "Al4Sb3As", "space_group": "P-43m", "property": "a dopant's or impurity's charge states, levels and formation energy", "of": {"defect": "C on Sb's site"}, "series": ["Guests on Sb's site in Al4Sb3As (P-43m)", "C on Sb's site in different crystals"], "results": {"r²SCAN+rVV10": {"method": {"name": "r²SCAN+rVV10 supercell at one k-point, searched from several starting structures in PBEsol, corrected for its size, and set against HSE06's band edges, with the energies of the states that are stable or nearly so from a larger supercell of 96 atoms at four k-points", "program": "VASP 6.6.1 for the supercells and the alignment of the band edges, and our DFT code for the host's permittivities, gap in HSE06 and competing phases, with our own scripts for the search, the relaxations and the size correction", "known_error": "As it's run here, 23 levels of single acceptors were 0.20 eV from measured ones on average, or 48% of their mean depth, and mostly too deep. It gave no value for 1 more, which may be the harder ones. The tests of the method as it's run here weren't blind: the calculation, and our rules for which values count, were refined after results on those cases had been seen, though nothing was fitted to them. With earlier builds and no larger supercell, a blind test missed our pass mark on 15 acceptors, whose depths were 0.20 eV from measured ones on average (75% of the mean depth), and mostly too large. Formation energies were checked only for 8 interstitial 3d metals in Si, and were 0.43 eV (16%) from measured ones on average, and mostly too low.", "formation_energies": "They are VASP's, all raised by 0.10 eV, which is our DFT code's difference from it on single points at a charge of −1, each with its own elements. That is because VASP's PAW files here are lighter."}, "values": {"host_band_gap_in_HSE06_eV": 1.42, "stable_charges": [0, -1], "transition_levels": [{"charges": "0/-1", "rests_on": "a hydrogen-like model with r²SCAN's band mass", "above_valence_band_eV": 0.06, "below_conduction_band_eV": 1.36, "kind": "shallow acceptor"}], "formation_energy_with_fermi_level_at_valence_band_top_eV": {"0": 2.14, "-1": 2.2}, "formation_energy_with_fermi_level_in_mid_gap_eV": 1.49, "growth_for_these_energies": {"favours_the_defect": "most", "chemical_potentials_from_elements_at_0_K_eV": {"C": 0.0, "Sb": -0.09}, "in_equilibrium_with": ["the phases into which the crystal would decompose, in its place", "elemental C", "solid Al₄C₃ from the Materials Project", "solid AlSb from the Materials Project"]}}, "bader_charges": {"method": "Bader's partition of r²SCAN+rVV10's density in our DFT code, on VASP's structures and spins, in units of e. They are usually much smaller than formal charges.", "by_the_cell's_charge": {"−1": {"guest": -2.9, "atom_that_it_replaces": -1.87, "nearest_neighbours": [{"element": "Al", "count": 4, "mean_charge": 2.0, "in_the_perfect_crystal": 1.91}]}}}, "second_code": {"method": "Our DFT code repeated the stable states in r²SCAN+rVV10 as single points on VASP's structures and spins, with its own PAW files and its own energies of the elements. It then searched each for a lower electronic state, with the spin free and the atoms held. The structures, the band edges, any change in a larger supercell and any hydrogen-like estimate are taken from the first calculation, so those aren't checked.", "formation_energy_from_the_elements_in_mid_gap": {"VASP_eV": 1.48, "dft_eV": 1.58, "difference_as_percent": 6.8}, "search_by_charge": {"−1": "It found no state more than 0.05 eV lower."}}}, "HSE06": {"method": {"name": "HSE06 supercell at one k-point, with the atoms relaxed from where r²SCAN+rVV10 left them after a search in PBEsol, and corrected for its size, with r²SCAN+rVV10's changes of energy in a larger supercell of 96 atoms at four k-points", "program": "Our DFT code, after the semilocal runs in VASP 6.6.1, with our own scripts for the search, the relaxations and the size correction", "known_error": "As it's run here, 22 levels of single acceptors were 0.12 eV from measured ones on average, or 29% of their mean depth. It gave no value for 2 more, which may be the harder ones. The tests of the method as it's run here weren't blind: the calculation, and our rules for which values count, were refined after results on those cases had been seen, though nothing was fitted to them."}, "values": {"host_band_gap_eV": 1.42, "stable_charges": [0, -1], "transition_levels": [{"charges": "0/-1", "rests_on": "a hydrogen-like model with r²SCAN's band mass", "above_valence_band_eV": 0.06, "below_conduction_band_eV": 1.36, "kind": "shallow acceptor"}]}}, "DD-RSH-CAM": {"method": {"name": "DD-RSH-CAM supercell at one k-point, with the atoms relaxed from where r²SCAN+rVV10 left them after a search in PBEsol, and corrected for its size, with r²SCAN+rVV10's changes of energy in a larger supercell of 96 atoms at four k-points", "program": "Our DFT code, after the semilocal runs in VASP 6.6.1, with our own scripts for the search, the relaxations and the size correction", "known_error": "As it's run here, 20 levels of single acceptors were 0.53 eV from measured ones on average, or 122% of their mean depth, and mostly too deep. We count that as a miss. It gave no value for 4 more, which may be the harder ones. The tests of the method as it's run here weren't blind: the calculation, and our rules for which values count, were refined after results on those cases had been seen, though nothing was fitted to them."}, "values": {"host_band_gap_eV": 1.47, "stable_charges": [0, -1], "transition_levels": [{"charges": "0/-1", "rests_on": "a hydrogen-like model with r²SCAN's band mass", "above_valence_band_eV": 0.06, "below_conduction_band_eV": 1.41, "kind": "shallow acceptor"}]}}}, "agreement": "The functionals r²SCAN+rVV10, HSE06 and DD-RSH-CAM agree that this defect can turn negative (an acceptor level), and that it is stable at a charge of 0 and −1. A level counts here however deep it is, and needn't dope the crystal. The one level that can be compared is (0/−1): r²SCAN+rVV10, HSE06 and DD-RSH-CAM make it shallow by the same hydrogen-like model, and differ by under 1% of the gap. These results aren't independent: the hybrids start from r²SCAN+rVV10's structures and spins, or from each other's, and try no other charge, and r²SCAN+rVV10 takes HSE06's band edges.", "formation_energy_from_the_elements_in_mid_gap": {"about": "The guest comes from its element at 0 K, and any atom that it replaces returns to its own, so no compound limits their chemical potentials. The Fermi level is in the middle of HSE06's gap, and each method has its own lowest charge there. The elements have r²SCAN's structures and magnetic orders in each method, but for weak moments and moves worth under 0.05 eV, and any change that r²SCAN found in a larger supercell is added in each. Unless it's noted otherwise, the r²SCAN and rev-vdW-DF2 values are VASP's, shifted by our DFT code's difference from it on single points in r²SCAN. The HSE06 value comes from the same code and supercells as its levels, with no dispersion forces. The rev-vdW-DF2 value comes from single points in VASP on r²SCAN's structures and spins, at each charge within 0.5 eV of the lowest in r²SCAN. HSE06's and rev-vdW-DF2's formation energies haven't been checked against measurements.", "r²SCAN+rVV10": {"program": "VASP, shifted towards our DFT code", "charge": -1, "energy_eV": 1.58}, "HSE06": {"program": "our DFT code", "charge": -1, "energy_eV": 1.74, "by_charge_with_fermi_level_at_valence_band_top_eV": {"−1": 2.46}}, "rev-vdW-DF2": {"program": "VASP, shifted towards our DFT code", "charge": -1, "energy_eV": 1.07}, "agreement": {"on_the_sign": "they agree", "spread_eV": 0.67, "spread_as_percent_of_the_mean_size": 46}}, "explaining_quantities": {"about": "These are for the first supercell, and the charges that came out stable, except those whose energy is only an estimate. Each functional relaxes from the last one's structure, and stops once it's predicted to gain under 8 meV more (16 in r²SCAN, after its first step), so distances may be a few hundredths of an Å off its own minimum, or still the last one's. One k-point can split bonds that should be equal, by as much as 6% for a soft centre in a narrow gap, and so a splitting of that size doesn't show a real distortion. A guest's move off its site may be false too. Orbitals are Kohn–Sham ones at the supercell's one k-point, which misses the band edges, and count from that functional's own valence-band top with no correction for the cell's charge, so they aren't transition levels. The nearest atoms needn't all be bonded.", "host_band_edges_on_r²SCAN+rVV10's_structure_with_the_mean_potentials_aligned": {"r²SCAN+rVV10": {"valence_band_top_eV": 0.0, "conduction_band_bottom_eV": 1.13}, "HSE06": {"valence_band_top_eV": -0.26, "conduction_band_bottom_eV": 1.17}}, "host_static_permittivity_in_r²SCAN_principal_values": [11.3, 11.3, 11.3], "r²SCAN+rVV10": {"moments_and_shares": "within VASP's atomic spheres", "nearest_atoms_of_the_replaced_atom_Å": {"Al": [2.65, 2.65, 2.65, 2.65]}, "by_charge": {"-1": {"no_atom_moved_in_this_functional": true, "nearest_atoms_Å": {"Al": [2.03, 2.03, 2.04, 2.04]}, "guest_off_its_site_Å": 0.01, "largest_move_of_a_host_atom_Å": 0.62, "the_cell's_moment_μB": 0, "highest_filled_orbital": {"eV": -0.35, "percent_on_the_guest": 1}, "lowest_empty_orbital": {"eV": 1.64, "percent_on_the_guest": 2}}}}, "HSE06": {"moments_and_shares": "Hirshfeld's and Voronoi's, in our DFT code", "nearest_atoms_of_the_replaced_atom_Å": {"Al": [2.65, 2.65, 2.65, 2.65]}, "by_charge": {"-1": {"nearest_atoms_Å": {"Al": [2.03, 2.03, 2.04, 2.04]}, "guest_off_its_site_Å": 0.02, "largest_move_of_a_host_atom_Å": 0.62, "the_cell's_moment_μB": 0, "highest_filled_orbital": {"eV": -0.39, "percent_on_the_guest": 0}, "lowest_empty_orbital": {"eV": 1.97, "percent_on_the_guest": 1}}}}, "DD-RSH-CAM": {"moments_and_shares": "Hirshfeld's and Voronoi's, in our DFT code", "nearest_atoms_of_the_replaced_atom_Å": {"Al": [2.65, 2.65, 2.65, 2.65]}, "by_charge": {"-1": {"no_atom_moved_in_this_functional": true, "nearest_atoms_Å": {"Al": [2.03, 2.03, 2.03, 2.04]}, "guest_off_its_site_Å": 0.01, "largest_move_of_a_host_atom_Å": 0.62, "the_cell's_moment_μB": 0, "highest_filled_orbital": {"eV": -0.38, "percent_on_the_guest": 0}, "lowest_empty_orbital": {"eV": 2.02, "percent_on_the_guest": 1}}}}}, "structure": {"host": {"relaxed_in": "r²SCAN+rVV10", "relaxed_by": "our DFT code", "cell": {"a": 6.035}, "sites": [["Al", "4e", 0.2401, 0.2401, 0.2401], ["Sb", "3c", 0, 0.5, 0.5], ["As", "1a", 0, 0, 0]], "starting_structure": "an ordered model of a disordered alloy, made by putting other elements into a structure from the Materials Project or the Crystallography Open Database and relaxing it with the learned potential PET-OMat"}, "defect_in_r²SCAN+rVV10": {"supercell_vectors_Å": [[-6.035, -6.035, 6.035], [-6.035, 6.035, 6.035], [-6.035, 0.0, -12.07]], "the_16_nearest_atoms_from_the_guest_by_charge_Å": {"-1": [["Al", -1.14, 1.19, -1.19], ["Al", 1.14, 1.19, 1.19], ["Al", -1.14, -1.19, 1.2], ["Al", 1.15, -1.19, -1.19], ["As", -0.02, -2.88, 2.87], ["As", -0.01, 2.87, -2.88], ["As", 0.02, -2.88, -2.87], ["As", 0.02, 2.87, 2.89], ["Sb", -2.92, 2.89, 0.0], ["Sb", 2.93, 2.89, 0.0], ["Sb", -2.92, 0.02, -2.9], ["Sb", 2.93, 0.02, 2.9], ["Sb", -2.91, -2.92, 0.04], ["Sb", 2.92, -2.92, -0.04], ["Sb", -2.92, -0.04, 2.94], ["Sb", 2.93, -0.04, -2.94]]}}}, "notes": {"on all the methods": ["Charges from +1 to −1 were calculated, in a supercell of 48 atoms whose images lie 10.5 Å apart. There, at one mean-value k-point, away from Γ, VASP relaxed 17 defect structures with PBEsol, and then, with r²SCAN+rVV10, the best at each charge that the defect held. A relaxation stops, often at its first step in the second functional, once it is predicted to gain under 4 meV more in the first or 8 meV in the second (16 after its first step), and that gain is counted. One that runs out of steps may have up to 50 meV left. The size correction (after Kumagai and Oba) uses a static permittivity of 11.3. Of the structures in PBEsol, 4 began from random distortions, at a charge of −1. Where PBEsol left other forms near the best there, the lowest few were relaxed in r²SCAN+rVV10 too. That stage found no clearly lower state that is counted.", "Only the nearest neighbours are listed, so longer bonds may be left out.", "Every value leaves out spin–orbit coupling, which in r²SCAN+rVV10 narrows the host's gap by 0.18 eV (16%).", "The host was relaxed with its symmetry kept. On a coarser k-mesh that both codes took, VASP's gap with the supercell's PAW files differs from our DFT code's in HSE06 by +0.018 eV (+1.3%), and in DD-RSH-CAM by +0.088 eV (+6.0%). The conduction-band bottom is set by our DFT code's gap, so depths below it from VASP's cells would change by as much against VASP's own.", "DD-RSH-CAM's share of exact exchange comes from the electronic permittivity in r²SCAN, and wasn't made self-consistent. Fitted to the screening in the random-phase approximation on r²SCAN's bands, its inverse range is 1.16 Å⁻¹.", "The search can still miss a lower structure. In 91 settled defects of a random sample, twelve further random starting structures at each charge that they held lowered the least energy at some Fermi level by over 0.1 eV in 11, in r²SCAN's first supercell. The median of those falls was 0.4 eV (17% of the gap), and the largest 1.9 eV. Counting unstable charges too, 27 of 424 states fell by over 0.1 eV. This record's values include no such further random structures.", "To scale any error here, 0.1 eV is 7% of this crystal's gap in HSE06. The tests and other runs of ours that the methods' notes cite mostly used earlier builds of the programs."], "on r²SCAN+rVV10": ["Aligned by the mean electrostatic potential, HSE06's valence-band top lies 0.26 eV below r²SCAN+rVV10's, and its conduction-band bottom 0.04 eV above r²SCAN+rVV10's, whose gap is 1.13 eV with the supercell's settings. Unless it is said below, a deep level stays put while those edges move, so its depth changes by that edge's shift.", "With r²SCAN+rVV10, VASP also relaxed the states that are stable or nearly so in a larger supercell, of 96 atoms whose images lie 14.8 Å apart, and corrected them likewise. That changed their energies by −0.03 eV at −1. In that cell they and the perfect crystal were last relaxed with four k-points in place of one, which by itself changed their energies by up to 0.01 eV. The results include those changes, while the structures are the first cell's. Any other charge takes the change of the nearest one that was repeated. Counting from the valence-band top, the first cell alone gave (0/−1) shallow, about 0.059 eV from the valence-band top by a hydrogen-like model.", "The level (0/−1) is shallow: no deeper state of its hole was found by a search that began in PBEsol, and a hydrogen-like model with a calculated band mass of 0.56 free-electron masses binds it by roughly 0.059 eV.", "At a charge of −1, it has 4 Al at 2.04 Å, where Sb had 4 Al at 2.65 Å.", "These energies put the crystal 26 meV per atom above its competing phases of other formulas, which is within the functional's error, so it is taken as level with them, which narrows the chemical potentials' range or fixes them.", "With the Fermi level at the valence-band top, the formation energy is 4.69 eV at a charge of +1. By these runs that charge is never stable, and in a larger cell the defect may not keep it.", "The chemical potentials rest on energies at 0 K in r²SCAN+rVV10, by our DFT code, of the elements, the host and any competing phases, each relaxed within its symmetry and searched for lower magnetic states in small cells. Those phases were picked from lists of known and predicted crystals by earlier calculations and learned potentials' estimates, so one may have been missed. Unmeasured cells that seem to be only the host with a little of the guest weren't counted."], "on HSE06": ["Our DFT code then relaxed the perfect cell and three of the defect's structures in HSE06, on the same lattice but without dispersion forces. The perfect cell's atoms moved by up to 0.01 Å, which gained 0.00 eV, and the defect's structures were given the same moves beforehand. The valence-band top and the gap of 1.42 eV are HSE06's by our DFT code for the crystal's own cell, whose atoms were relaxed likewise, but on a k-mesh and with its symmetry kept. That hardly changed the gap.", "At each structure's end our DFT code searched for a lower electronic state, with the net spin free. The atoms were held in that search, so it can miss a state that is lower only once they have moved. For the states that count it found none more than 0.03 eV lower.", "With r²SCAN+rVV10, VASP also relaxed the states that are stable or nearly so in a larger supercell, of 96 atoms whose images lie 14.8 Å apart, and corrected them likewise. That changed their energies by −0.03 eV at −1. In that cell they and the perfect crystal were last relaxed with four k-points in place of one, which by itself changed their energies by up to 0.01 eV. HSE06 wasn't run in that cell, and its energies at those charges are given the same changes. Any other charge takes the change of the nearest one that was repeated.", "As the Fermi level rises through the gap, the defect's charge goes from 0 to −1. (0/−1) is shallow: no deeper state of its hole was found, and a hydrogen-like model with a calculated band mass of 0.56 free-electron masses binds it by roughly 0.059 eV. No positive state was found to be stable in the gap.", "Counting from the valence-band top, the study from r²SCAN+rVV10's energies, in the same gap, has (0/−1) shallow, about 0.059 eV from the valence-band top by a hydrogen-like model.", "At a charge of −1, it has 4 Al at 2.04 Å, where Sb had 4 Al at 2.65 Å.", "In HSE06 some of the charge is in a band at a charge of 0, so that state is left out.", "The defect's own relaxation in HSE06 gained 0.01 eV at +1 and 0.01 eV at −1.", "These further numbers aren't settled. A state at a charge of 0 isn't counted, since some of the charge is in a band. If it is counted, then by HSE06's own states, at +1, 0 and −1, (0/−1) lies 0.18 eV inside the valence band. The energy of so spread a hole depends on the cell. At its one k-point, the perfect crystal's highest filled level lies 0.53 eV below the valence-band top, and the hole gains up to 0.10 eV by exchange with itself.", "A shallow level's depth isn't the hybrid's own, since the model takes the mass and permittivity that the study in r²SCAN used."], "on DD-RSH-CAM": ["Our DFT code then relaxed the perfect cell and three of the defect's structures in DD-RSH-CAM, on the same lattice but without dispersion forces. The perfect cell's atoms moved by up to 0.01 Å, which gained 0.00 eV, and the defect's structures were given the same moves beforehand. The valence-band top and the gap of 1.47 eV are DD-RSH-CAM's by our DFT code for the crystal's own cell, whose atoms were relaxed likewise, but on a k-mesh and with its symmetry kept. That hardly changed the gap. DD-RSH-CAM's share of exact exchange falls from 100% at short range to 10% at long range, which is the inverse of the crystal's electronic permittivity, and is half way between at 0.4 Å.", "At each structure's end our DFT code searched for a lower electronic state, with the net spin free. The atoms were held in that search, so it can miss a state that is lower only once they have moved. For the states that count it found none more than 0.03 eV lower.", "With r²SCAN+rVV10, VASP also relaxed the states that are stable or nearly so in a larger supercell, of 96 atoms whose images lie 14.8 Å apart, and corrected them likewise. That changed their energies by −0.03 eV at −1. In that cell they and the perfect crystal were last relaxed with four k-points in place of one, which by itself changed their energies by up to 0.01 eV. DD-RSH-CAM wasn't run in that cell, and its energies at those charges are given the same changes. Any other charge takes the change of the nearest one that was repeated.", "As the Fermi level rises through the gap, the defect's charge goes from 0 to −1. (0/−1) is shallow: no deeper state of its hole was found, and a hydrogen-like model with a calculated band mass of 0.56 free-electron masses binds it by roughly 0.059 eV. No positive state was found to be stable in the gap.", "Counting from the valence-band top, the study from r²SCAN+rVV10's energies, in HSE06's gap of 1.4 eV, has (0/−1) shallow, about 0.059 eV from the valence-band top by a hydrogen-like model.", "At a charge of −1, it has 4 Al at 2.03 Å, where Sb had 4 Al at 2.65 Å.", "In DD-RSH-CAM some of the charge is in a band at a charge of 0, so that state is left out.", "The defect's own relaxation in DD-RSH-CAM gained 0.01 eV at +1 and 0.00 eV at −1.", "These further numbers aren't settled. A state at a charge of 0 isn't counted, since some of the charge is in a band. If it is counted, then by DD-RSH-CAM's own states, at +1, 0 and −1, (0/−1) lies 0.10 eV inside the valence band. The energy of so spread a hole depends on the cell. At its one k-point, the perfect crystal's highest filled level lies 0.53 eV below the valence-band top, and the hole gains up to 0.17 eV by exchange with itself.", "A shallow level's depth isn't the hybrid's own, since the model takes the mass and permittivity that the study in r²SCAN used."]}, "run_times": ["HSE06 single point, with a search for lower states, in our DFT code (48 atoms): 308 s on 8 vCPUs (Intel Xeon).", "HSE06 relaxation, with a search for lower states, in our DFT code, 4 runs (48 atoms): 180 to 708 s each on 8 vCPUs (Intel Xeon).", "HSE06 band edges of the host in our DFT code, 2 runs (8 atoms): 25 to 30 s each on 16 vCPUs (Intel Xeon).", "HSE06 relaxation of the host's own cell in our DFT code (8 atoms): 12 s on 8 vCPUs (Intel Xeon).", "DD-RSH-CAM single point, with a search for lower states, in our DFT code (48 atoms): 478 s on 8 vCPUs (Intel Xeon).", "DD-RSH-CAM relaxation, with a search for lower states, in our DFT code, 4 runs (48 atoms): 437 to 648 s each on 8 vCPUs (Intel Xeon).", "DD-RSH-CAM band edges of the host in our DFT code, 2 runs (8 atoms): 16 to 66 s each on 16 vCPUs (AMD EPYC, Intel Xeon).", "DD-RSH-CAM relaxation of the host's own cell in our DFT code (8 atoms): 22 s on 8 vCPUs (Intel Xeon).", "HSE06 single point of a reference in our DFT code, 2 runs (2 to 4 atoms): 16 to 23 s each on 8 vCPUs (AMD EPYC).", "r²SCAN+rVV10 single point, with a search for lower states, in our DFT code, 2 runs (48 atoms): 29 to 36 s each on 8 vCPUs (AMD EPYC).", "r²SCAN+rVV10 single point of a reference in our DFT code, 2 runs (2 to 4 atoms): 4 to 18 s each on 8 vCPUs (AMD EPYC, Intel Xeon)."]}